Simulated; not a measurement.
{"formula": "CuTeF6", "space_group": "P-1", "property": "relaxed structure and formation energy", "method": {"name": "r²SCAN", "program": "our DFT code", "known_error": "On oxides and halides in our tests, it missed measured formation enthalpies by 0.07 eV per atom and volumes by 1% on average. Its competing phases and elements may have used any of our builds. Put on one zero, their energies agreed within 0.13 meV per atom in nine of ten, but about one magnetic run in fifty ended in another state."}, "notes": ["The values with spin–orbit coupling rest on a further run, with no atom moved and the spins started along c. All the others leave it out. In our tests on six compounds, our DFT code and VASP differed by 0.01 eV per atom on average in the coupling's effect on the formation energy.", "The hull is built from a list of measured and predicted phases of these elements, in the same method. Most of those were relaxed by a learned potential and then loosely by DFT, which in a few left the potential's cell as it was.", "In our tests the cohesive energies of 22 transition metals missed by 0.4 eV per atom on average, and a compound carries its elements' errors in proportion.", "A label such as F1 counts that element's sites, in the structure's order.", "The formation energy is relative to fcc Cu, trigonal Te and F₂ molecules.", "Our list of phases has no other structure of this formula, so none was compared.", "Its gap is called direct or indirect in the zone of the magnetic cell, which is twice as large as the crystal's primitive cell and folds its bands.", "r²SCAN can choose the wrong magnetic order, or give one to a crystal that really has none."], "caution": "Some of these results are doubtful; see the notes after them.", "structure": {"cell": {"a": 5.202, "b": 5.234, "c": 5.588, "alpha": 62.85, "beta": 89.7, "gamma": 62.15}, "sites": [["Cu", "1a", 0, 0, 0], ["Te", "1f", 0.5, 0, 0.5], ["F", "2i", 0.1235, 0.1198, 0.2403], ["F", "2i", 0.2348, 0.1316, 0.7548], ["F", "2i", 0.3947, 0.4843, 0.2587]], "relaxed_in": "r²SCAN", "before_relaxation": {"source": "a calculated one from the Alexandria database", "space_group": "R-3", "cell": {"a": 5.536, "c": 14.471}, "sites": [["Cu", "3a", 0, 0, 0], ["Te", "3b", 0, 0, 0.5], ["F", "18f", 0.0007, 0.4168, 0.7505]]}}, "values": {"formation_energy_eV_per_atom": -1.963, "energy_above_hull_meV_per_atom": 119, "cohesive_energy_eV_per_atom": 3.39, "band_gap_eV": 0.26, "gap_is_direct": false, "least_direct_gap_eV": 0.59, "density_g_per_cm3": 4.39, "volume_Å3_per_atom": 14.43, "magnetic_order": "antiferromagnetic", "kind_of_order_is_decided_in_this_method": true, "net_moment_μB_per_formula_unit": 0.0, "formation_energy_with_spin_orbit_eV_per_atom": -1.952, "band_gap_with_spin_orbit_eV": 0.25, "dimensions_of_bonding": 3, "is_polar": false, "nearest_neighbours_Å": {"Cu–F": 1.94, "Te–F": 2.03}, "neighbours": {"Cu": "6 F (4 at 1.94 and 2 at 2.21 Å) [CuF₆ octahedron, uneven bonds]", "Te": "6 F (2 at 2.03, 2 at 2.09 and 2 at 2.10 Å) [TeF₆ octahedron]", "F1": "1 Cu at 1.94 Å and 1 Te at 2.09 Å (Cu–F–Te 143°)", "F2": "1 Cu at 1.94 Å and 1 Te at 2.10 Å (Cu–F–Te 142°)", "F3": "1 Te at 2.03 Å and 1 Cu at 2.21 Å (Te–F–Cu 141°)"}, "lowest_mixture_of_other_formulas": [{"formula": "TeF4", "space_group": "P2_12_12_1", "share_of_atoms": 0.625, "formation_energy_eV_per_atom": -2.231, "structure_is_from": "the Materials Project"}, {"formula": "CuF2", "space_group": "P2_1/c", "share_of_atoms": 0.375, "formation_energy_eV_per_atom": -1.833, "structure_is_from": "the Materials Project"}], "energy_above_that_mixture_meV_per_atom": 119}, "notes_on_the_results": {"notes": ["DFT reaches this structure both by itself and after a learned potential has taken the relaxation's first steps. No distortion of lower symmetry was looked for, except any that an order of spins or orbitals brings, so the crystal may be unstable against one.", "The crystal's relaxation began in space group R-3 with 8 atoms in the primitive cell, and didn't keep that symmetry.", "Through its 6 F, Cu shares corners with 6 Te. Through its 6 F, Te shares corners with 6 Cu.", "Without a U, the gap in r²SCAN of a compound with moments on an open d shell can be several times too narrow."]}, "run_times": {"relaxation_and_ground_state": ["The learned potential PET-MAD, first guess at the structure, which DFT may not use (8 atoms): 18 s on 4 vCPUs (Intel Xeon).", "Our DFT code, r²SCAN single point, 7 runs (8 atoms): from 5 s (6×6×6 k-mesh, light settings) to 12 s (162 k-points, spin-polarised, light settings) on 4 vCPUs (AMD EPYC), summing to 69 s.", "Our DFT code, r²SCAN single point, 8 runs (spin-polarised): from 6 s (16 atoms, 108 k-points, light settings) to 26 s (16 atoms, 168 k-points) on 16 vCPUs (AMD EPYC), summing to 1.8 min.", "Our DFT code, r²SCAN relaxation, 6 runs (spin-polarised): from 9 s (8 atoms, 5×5×5 k-mesh, 4 steps) to 59 s (16 atoms, 168 k-points, 15 steps) on 16 vCPUs (AMD EPYC), summing to 3.1 min.", "Our DFT code, r²SCAN single point with band energies, 4 runs (16 atoms, spin-polarised): from 10 s (60 k-points, bands at 15 k-points) to 47 s (168 k-points, bands at 276 k-points) on 16 vCPUs (AMD EPYC), summing to 93 s.", "Our DFT code, r²SCAN+SOC single point with band energies (16 atoms, 60 k-points, bands at 15 k-points): 2.0 min on 16 vCPUs (AMD EPYC).", "Together these used 2.3 vCPU-hours."]}}